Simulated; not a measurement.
{"formula": "Na2ZnAlF7", "space_group": "Imma", "property": "phonon spectrum", "method": {"name": "harmonic phonons by finite displacements in r²SCAN", "program": "Our DFT code for the forces and phonopy 4.13 for the interpolation, with our own scripts for the force constants and sums", "known_error": "In our tests of r²SCAN, 11 of 136 crystals with a measured structure had an imaginary mode, and in 7 crystals whose lowest mode was at 20i to 73i cm⁻¹, VASP's lay within 9 cm⁻¹ of it."}, "notes": ["The force constants are from frozen waves at 5 distinct wavevectors, on a superlattice that is at least 14 Å across.", "The LO–TO splitting is from Born charges and ε∞ found by perturbation theory in our DFT code with r²SCAN.", "The optical frequencies at Γ are without the shift of the longitudinal modes.", "The zone's boundary is listed only where a wave doubles the cell.", "The dispersion's lines are in the reciprocal axes of the conventional cell, and run from Γ up to the wave that doubles the primitive cell. A point with * is interpolated, which is least sure for the lowest branches, and can make a real mode imaginary. At ζ = 0 the longitudinal modes have their shift for that direction. A mode with * that lies below the lowest calculated one may be the interpolation's own error.", "A negative frequency is an imaginary one.", "Wavevectors q are in the reciprocal axes of the conventional cell. After ≡ comes the shortest equivalent one.", "The remaining notes are on the crystal's structure and ground state.", "The gap of a halide in r²SCAN is typically 25 to 35% too narrow, by our tests."], "caution": "Some of these results are doubtful; see the notes after them.", "values": {"has_imaginary_modes": true, "most_imaginary_frequency_cm-1": -24, "most_imaginary_at": "q = (0, 0, 1) ≡ (0, 1, 0)", "highest_frequency_cm-1": 711, "optical_frequencies_at_gamma_cm-1": [-13, 16, 42, 52, 91, 92, 97, 105, 105, 118, 121, 124, 126, 126, 138, 143, 144, 145, 145, 148, 151, 163, 170, 173, 177, 189, 189, 217, 224, 226, 241, 249, 251, 269, 287, 292, 297, 303, 327, 328, 336, 340, 345, 363, 366, 372, 404, 428, 432, 438, 444, 451, 478, 486, 539, 544, 564, 585, 615, 615, 622, 637, 644], "highest_longitudinal_frequency_at_gamma_cm-1": 711, "frequencies_at_zone_boundary_cm-1": {"q = (0, 0, 1) ≡ (0, 1, 0)": [-24, -24, 51, 52, 53, 70, 94, 96, 99, 103, 104, 107, 111, 114, 126, 127, 127, 134, 139, 140, 142, 151, 156, 161, 169, 173, 181, 214, 219, 226, 229, 232, 236, 237, 245, 255, 278, 279, 306, 308, 312, 316, 318, 322, 333, 353, 367, 369, 406, 408, 414, 426, 434, 443, 443, 477, 479, 510, 527, 568, 592, 609, 610, 615, 691, 710], "q = (1/2, 1/2, 0)": [-4, -4, 44, 44, 73, 73, 83, 83, 91, 91, 105, 105, 112, 112, 124, 124, 130, 130, 138, 138, 147, 147, 166, 166, 170, 170, 181, 181, 210, 210, 236, 236, 241, 241, 253, 253, 291, 291, 293, 293, 308, 308, 323, 323, 337, 337, 362, 362, 404, 404, 430, 430, 444, 444, 481, 481, 487, 487, 544, 544, 605, 605, 629, 629, 678, 678], "q = (1/2, 0, 1/2)": [3, 9, 33, 33, 57, 66, 75, 78, 87, 91, 108, 110, 118, 119, 120, 129, 134, 134, 138, 139, 141, 153, 160, 165, 178, 184, 193, 208, 210, 211, 219, 236, 242, 253, 257, 257, 261, 283, 288, 300, 304, 310, 320, 330, 337, 352, 358, 359, 406, 407, 409, 417, 450, 451, 462, 465, 475, 535, 545, 568, 598, 599, 620, 634, 639, 707], "q = (0, 1/2, 1/2)": [25, 34, 61, 62, 68, 70, 71, 85, 87, 87, 93, 99, 111, 111, 112, 119, 131, 138, 139, 139, 149, 156, 158, 161, 175, 178, 201, 204, 208, 215, 221, 237, 239, 243, 249, 258, 258, 275, 285, 312, 315, 317, 318, 325, 342, 348, 364, 373, 374, 415, 416, 422, 436, 439, 456, 480, 498, 505, 558, 563, 598, 614, 626, 641, 662, 672]}, "dispersion_cm-1": {"(ζ, 0, 0)": {"ζ = 0": [-13, 0, 0, 0, 20, 42, 52, 91, 92, 97, 105, 106, 118, 121, 124, 126, 132, 138, 143, 144, 145, 145, 151, 163, 170, 173, 177, 189, 189, 203, 217, 226, 241, 245, 249, 262, 269, 287, 292, 297, 303, 327, 328, 336, 340, 345, 363, 366, 372, 404, 428, 432, 438, 444, 462, 486, 513, 539, 544, 564, 585, 615, 615, 622, 637, 711], "ζ = 1/2*": [-21, 18, 38, 38, 46, 62, 74, 86, 91, 101, 102, 113, 114, 115, 120, 130, 132, 133, 141, 142, 148, 154, 157, 166, 166, 176, 192, 196, 197, 204, 209, 235, 244, 246, 250, 264, 287, 293, 297, 300, 305, 307, 324, 327, 333, 341, 360, 362, 400, 411, 416, 424, 452, 462, 463, 474, 487, 511, 535, 552, 598, 602, 616, 630, 665, 702], "ζ = 2/3*": [-27, 8, 39, 44, 51, 71, 72, 86, 97, 101, 102, 113, 119, 119, 122, 130, 132, 139, 139, 142, 146, 151, 156, 164, 173, 173, 185, 197, 203, 210, 220, 235, 243, 245, 253, 257, 282, 284, 304, 309, 309, 312, 319, 324, 325, 353, 358, 364, 402, 411, 411, 433, 444, 453, 463, 470, 486, 499, 530, 560, 597, 604, 613, 624, 686, 697], "ζ = 1": [-24, -24, 51, 52, 53, 70, 94, 96, 99, 103, 104, 107, 111, 114, 126, 127, 127, 134, 139, 140, 142, 151, 156, 161, 169, 173, 181, 214, 219, 226, 229, 232, 236, 237, 245, 255, 278, 279, 306, 308, 312, 316, 318, 322, 333, 353, 367, 369, 406, 408, 414, 426, 434, 443, 443, 477, 479, 510, 527, 568, 592, 609, 610, 615, 691, 710]}, "(0, ζ, 0)": {"ζ = 0": [-13, 0, 0, 0, 16, 52, 75, 91, 92, 97, 105, 117, 121, 124, 126, 126, 138, 138, 143, 144, 145, 145, 148, 151, 163, 170, 173, 186, 189, 203, 217, 224, 226, 241, 251, 264, 269, 287, 292, 303, 327, 328, 336, 340, 340, 345, 363, 366, 372, 404, 428, 436, 438, 444, 451, 478, 486, 539, 546, 564, 585, 615, 622, 637, 644, 704], "ζ = 1/2*": [-20, 21, 42, 55, 78, 79, 84, 85, 88, 96, 100, 101, 114, 117, 125, 128, 128, 130, 135, 136, 142, 142, 145, 163, 177, 180, 183, 198, 201, 208, 222, 229, 237, 246, 248, 249, 270, 289, 298, 300, 315, 323, 327, 331, 338, 358, 360, 370, 381, 419, 420, 427, 427, 440, 456, 482, 488, 520, 534, 556, 596, 610, 614, 631, 670, 707], "ζ = 1": [-24, -24, 51, 52, 53, 70, 94, 96, 99, 103, 104, 107, 111, 114, 126, 127, 127, 134, 139, 140, 142, 151, 156, 161, 169, 173, 181, 214, 219, 226, 229, 232, 236, 237, 245, 255, 278, 279, 306, 308, 312, 316, 318, 322, 333, 353, 367, 369, 406, 408, 414, 426, 434, 443, 443, 477, 479, 510, 527, 568, 592, 609, 610, 615, 691, 710]}, "(0, 0, ζ)": {"ζ = 0": [0, 0, 0, 16, 38, 42, 52, 91, 92, 105, 105, 118, 119, 124, 126, 126, 138, 139, 143, 144, 145, 145, 148, 162, 163, 173, 177, 178, 189, 189, 217, 224, 226, 241, 249, 251, 272, 287, 292, 297, 311, 327, 328, 336, 340, 359, 363, 372, 386, 404, 428, 432, 438, 448, 451, 478, 486, 544, 564, 585, 594, 615, 615, 637, 644, 665], "ζ = 1/2*": [27, 38, 50, 50, 51, 60, 65, 85, 93, 100, 105, 106, 106, 114, 117, 125, 130, 138, 139, 139, 140, 141, 160, 170, 188, 189, 191, 203, 210, 210, 210, 235, 238, 239, 253, 257, 260, 266, 303, 306, 307, 318, 323, 329, 337, 357, 362, 373, 375, 408, 412, 432, 441, 446, 451, 471, 479, 533, 545, 589, 598, 606, 617, 627, 671, 676], "ζ = 1": [-24, -24, 51, 52, 53, 70, 94, 96, 99, 103, 104, 107, 111, 114, 126, 127, 127, 134, 139, 140, 142, 151, 156, 161, 169, 173, 181, 214, 219, 226, 229, 232, 236, 237, 245, 255, 278, 279, 306, 308, 312, 316, 318, 322, 333, 353, 367, 369, 406, 408, 414, 426, 434, 443, 443, 477, 479, 510, 527, 568, 592, 609, 610, 615, 691, 710]}}, "density_of_states": {"bin_width_cm-1": 40, "percent_of_modes": [3, 7, 11, 12, 8, 7, 7, 8, 7, 3, 6, 5, 2, 3, 2, 5, 1, 2], "percent_imaginary": 0.8}, "mean_frequency_cm-1": null, "zero_point_energy_meV_per_atom": null, "vibrational_entropy_J_per_K_mol_atoms": null, "isochoric_heat_capacity_J_per_K_mol_atoms": null}, "structure": {"cell": {"a": 7.052, "b": 10.104, "c": 7.352}, "sites": [["Na", "4a", 0, 0, 0], ["Na", "4c", 0.25, 0.25, 0.25], ["Zn", "4d", 0.25, 0.25, 0.75], ["Al", "4b", 0, 0, 0.5], ["F", "4e", 0, 0.25, 0.8745], ["F", "8h", 0, 0.0829, 0.278], ["F", "16j", 0.1862, 0.112, 0.5638]], "relaxed_in": "r²SCAN", "starting_structure": "a measured one from the Crystallography Open Database"}, "ground_state": {"method": "r²SCAN", "program": "our DFT code", "energy_above_hull_meV_per_atom": 7, "magnetic_order": "none"}, "notes_on_the_results": {"notes": ["There are imaginary modes at 3 of the 5 wavevectors that were calculated. The lowest calculated mode is 24i cm⁻¹ at the zone-boundary point q = (0, 0, 1) ≡ (0, 1, 0). It has 71% of its kinetic energy on F, 17% on Na and 12% on Al. So the crystal would probably distort at 0 K, unless zero-point motion prevents it. Heat can make such a structure stable, which harmonic phonons can't show.", "The sums over the modes don't count as values, since they need every mode to be real. With every imaginary mode, which is 0.8% of all, taken as a real one of the same size, the sums over the zone give a mean frequency of 277 cm⁻¹, a zero-point energy of 51.5 meV per atom, and at 298 K an entropy of 26.8 and a heat capacity of 20.9 J/(K·mol of atoms)."]}, "run_times": {"this_property": ["Our DFT code, r²SCAN single point (22 atoms, 4×4×4 k-mesh): 14 s on 4 vCPUs (AMD EPYC).", "Our DFT code, r²SCAN single point, 92 runs: from 6 s (22 atoms, 4×4×4 k-mesh) to 24 s (44 atoms, 32 k-points) on 16 vCPUs (AMD EPYC), summing to 25 min.", "Our DFT code, r²SCAN DFPT permittivity and Born charges with their ground state (22 atoms, 45 k-points, further k-points of its own for the field's response): 16 s on 16 vCPUs (AMD EPYC).", "phonopy, phonon spectrum and thermal properties from given force constants (22 atoms): 7 s on 4 vCPUs (AMD EPYC).", "phonopy, phonon density of states from given force constants (22 atoms): 5 s on 4 vCPUs (AMD EPYC).", "phonopy, phonon dispersion from given force constants (22 atoms): 2 s on 4 vCPUs (AMD EPYC).", "Together these used 6.8 vCPU-hours."]}}